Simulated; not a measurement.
{"formula": "CaSiSe3", "space_group": "P2_1/c", "property": "band gap", "method": {"name": "HSE06, without phonons or spin–orbit coupling, but for the values that name the coupling", "program": "dft", "known_error": "In our tests on 150 semiconductors to which it gave 1 to 4 eV, HSE06 missed the measured gap by 0.3 eV on average, and was up to about 1 eV too narrow in ionic ones."}, "notes": ["HSE06's band edges were sought on its k-mesh, at points where the ground state's bands lie at or near their edges, and where its own levels pointed to a narrower gap. So a place that symmetry doesn't fix is usually taken from those bands, and is only rough.", "Coordinates of k are in the reciprocal axes of the conventional cell."], "structure": {"cell": {"a": 7.301, "b": 7.185, "c": 11.689, "beta": 113.87}, "sites": [["Ca", "4e", 0.2418, 0.1366, 0.2336], ["Si", "4e", 0.3578, 0.606, 0.3768], ["Se", "4e", 0.1436, 0.6694, 0.8675], ["Se", "4e", 0.3056, 0.1565, 0.9807], ["Se", "4e", 0.3501, 0.5193, 0.1924]], "relaxed_in": "r²SCAN+rVV10", "starting_structure": "a calculated one from the Alexandria database"}, "values": {"band_gap_eV": 2.76, "gap_type": "indirect", "valence_top_at": "zone-boundary point k = (0.5, 0, 0)", "conduction_bottom_at": "near k = (0, 0.26, 0)", "least_direct_gap_eV": 2.96, "least_direct_gap_at": "Γ", "band_gap_with_spin_orbit_eV": 2.75}, "ground_state": {"method": "r²SCAN+rVV10", "program": "dft", "energy_above_hull_meV_per_atom": 76, "band_gap_eV": 2.22, "magnetic_order": "none"}, "notes_on_the_results": {"notes": ["The gap with spin–orbit coupling is HSE06's, less the 0.01 eV that the coupling takes from the gap in r²SCAN on this structure."]}, "run_times": {"this_property": ["HSE06 single point with band energies (20 atoms, 24 k-points, bands at 6 k-points): 33 s on 32 vCPUs (AMD EPYC).", "r²SCAN single point (20 atoms, 24 k-points): 15 s on 4 vCPUs (AMD EPYC).", "r²SCAN single point (20 atoms, 72 k-points): 12 s on 16 vCPUs (AMD EPYC).", "r²SCAN single point with band energies, 4 runs (20 atoms, 24 k-points): from 10 s (bands at 11 k-points) to 25 s (bands at 70 k-points) on 16 vCPUs (AMD EPYC), summing to 66 s.", "r²SCAN+SOC single point with band energies (20 atoms, 24 k-points, with a search for the band edges over many further k-points): 30 s on 16 vCPUs (AMD EPYC).", "Together these used 47 vCPU-minutes.", "Of these, the runs added for a study of the band edges with spin–orbit coupling (methods run: r²SCAN, r²SCAN+SOC) used 30 vCPU-minutes.", "A calculation may also rest on runs that weren't added for it."]}}